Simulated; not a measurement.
{"formula": "Y6Mg23Au", "space_group": "Fm-3m", "property": "electric field gradients and quadrupole couplings", "method": {"name": "r²SCAN", "program": "dft", "known_error": "In our tests on 74 crystals, 83 quadrupole couplings of various elements lay typically 10% from the measured ones, and within 25% four times in five, though small ones can be far off."}, "notes": ["The gradients are for atoms at rest. Vzz is the tensor's principal value of largest size. A coupling is the size of eQVzz/h, for the isotope's tabulated quadrupole moment Q (Stone, IAEA, INDC(NDS)-0833, 2021). A site's number counts its element's sites in the structure's order.", "Spin–orbit coupling is left out, which can move the gradients at and beside Au. In our tests it moved some heavy elements' by next to nothing, and Bi's in Bi₂Se₃ by over half."], "caution": "Some of these results are doubtful; see the notes after them.", "structure": {"cell": {"a": 14.333}, "sites": [["Y", "24e", 0.2989, 0, 0], ["Mg", "4a", 0, 0, 0], ["Mg", "24d", 0, 0.25, 0.25], ["Mg", "32f", 0.1211, 0.1211, 0.1211], ["Mg", "32f", 0.3307, 0.3307, 0.3307], ["Au", "4b", 0.5, 0.5, 0.5]], "relaxed_in": "r²SCAN", "starting_structure": "a guess, made by putting other elements into another crystal's structure, and relaxing or resizing it with learned potentials"}, "values": {"sites": {"Y": {"Vzz_1e21_V_per_m2": -0.95, "asymmetry": 0.0}, "Mg1": {"Vzz_1e21_V_per_m2": 0.0}, "Mg2": {"Vzz_1e21_V_per_m2": -0.67, "asymmetry": 0.12, "Vzz_axis": "along ⟨110⟩", "isotope": "25Mg", "quadrupole_coupling_size_MHz": 3.21, "highest_NQR_line_MHz": 0.96}, "Mg3": {"Vzz_1e21_V_per_m2": -0.03}, "Mg4": {"Vzz_1e21_V_per_m2": 0.29, "asymmetry": 0.0, "Vzz_axis": "along ⟨111⟩", "isotope": "25Mg", "quadrupole_coupling_size_MHz": 1.42, "highest_NQR_line_MHz": 0.425}, "Au": {"Vzz_1e21_V_per_m2": 0.0}}}, "ground_state": {"method": "r²SCAN", "program": "dft", "energy_above_hull_meV_per_atom": 9, "magnetic_order": "none"}, "notes_on_the_results": {"notes": ["At Mg4, a coarser mesh of k-points changes the gradient by 13%.", "At Y, a coarser mesh of k-points may change the gradient by up to a quarter, or by 0.04 × 10²¹ V/m² where it is small.", "At Mg3 the asymmetry comes out as 0.00, with Vzz along ⟨111⟩ (towards a neighbouring Mg), and 25Mg's coupling and highest NQR line as 0.161 and 0.048 MHz. Only Vzz is given as a value, and it shows only that the gradient is near zero, since in a metal so small a one may be mostly the k-mesh's noise."]}, "run_times": {"this_property": ["r²SCAN single point with electric field gradients (30 atoms, 5×5×5 k-mesh): 11 s on 16 vCPUs (Intel Xeon).", "r²SCAN single point with electric field gradients (30 atoms, 4×4×4 k-mesh): 25 s on 4 vCPUs (Intel Xeon).", "Together these used 4.6 vCPU-minutes."]}}